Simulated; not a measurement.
{"formula": "Ag2MgSnSe4", "space_group": "I-42m", "property": "surface energy and band edges", "of": {"face": "(1 0 1)", "terminations": ["half a plane of Mg, with Se at 0.70 Å beneath it as cut", "half a plane of Mg, with Se at 0.70 Å beneath it as cut"]}, "method": {"name": "r²SCAN+rVV10 on a slab", "program": "dft"}, "notes": ["The cut leaves half of one plane on each side, and a face that ends in a whole plane can have very different values.", "The cut breaks 4.9 Ag–Se (2.63 Å) and 4.9 Mg–Se (2.59 Å) bonds per nm², for the two new faces together.", "The slab's two sides end in the same planes, but their atoms may lie differently, so its energy and stress are their means, and any pair of numbers has one for each.", "The slab is bare and stoichiometric. A learned potential (PET-OMat) chose its cut and starting positions, from which r²SCAN+rVV10 relaxed it, with its middle held.", "The values leave out spin–orbit coupling.", "The remaining notes are on the crystal's structure and ground state.", "r²SCAN+rVV10 puts Cu's and Ag's filled d levels too high, so such a compound's gap is typically 0.6 to 1.1 eV too narrow, and can close."], "caution": "Some of these results are doubtful; see the notes after them.", "values": {"mean_surface_energy_J_per_m2": null, "ionisation_energy_eV": null, "electron_affinity_eV": null}, "structure": {"cell": {"a": 5.906, "c": 12.373}, "sites": [["Ag", "4d", 0, 0.5, 0.25], ["Mg", "2a", 0, 0, 0], ["Sn", "2b", 0, 0, 0.5], ["Se", "8i", 0.2475, 0.2475, 0.3788]], "relaxed_in": "r²SCAN+rVV10", "starting_structure": "a calculated one, made by putting other elements into a structure from the Materials Project or the Crystallography Open Database and relaxing it with the learned potential PET-OMat", "slab": {"atoms": 64, "thickness_A": 21.3, "surface_cell": {"a": 7.46, "b": 11.2, "gamma": 104.4}}}, "ground_state": {"method": "r²SCAN+rVV10", "program": "dft", "energy_above_hull_meV_per_atom": 32, "magnetic_order": "none"}, "notes_on_the_results": {"notes": ["More than 3.5 Å below the face, neighbouring atoms move 0.5 Å against each other as the slab relaxes, so it may no longer be a piece of this crystal. So its figures are unreliable, and none is given as a value.", "The remaining notes are on the crystal's structure and ground state.", "Another structure of this formula, one from Alexandria in space group I-4, lies 13 meV per atom below the crystal."], "on_the_method": {"known_error": "None applies, since it gives no value."}}, "run_times": {"this_property": ["The learned potential PET-OMat, first guess at the structure, which DFT may not use (8 atoms): 8 s on 4 vCPUs (AMD EPYC).", "The learned potential PET-OMat, screening and relaxations of candidate slabs, 3 runs (at most 128 atoms): from 76 s (1 face) to 3.1 min (13 faces) on 16 vCPUs, summing to 6.2 min.", "r²SCAN+rVV10 relaxation in a fixed cell (24 atoms, 16 k-points, cell with vacuum, 5 steps): 58 s on 4 vCPUs (Intel Xeon 6975P-C).", "r²SCAN+rVV10 relaxation in a fixed cell, 6 runs (cell with vacuum): from 34 s (32 atoms, 16 k-points, 4 steps) to 2.2 min (48 atoms, 8 k-points, 10 steps) on 16 vCPUs (AMD EPYC), summing to 8.0 min.", "r²SCAN+rVV10 single point, 5 runs: from 23 s (24 atoms, 9 k-points, cell with vacuum) to 1.7 min (24 atoms, 25 k-points, cell with vacuum) on 4 vCPUs, summing to 4.0 min.", "r²SCAN+rVV10 single point, 14 runs: from 18 s (32 atoms, 6 k-points, cell with vacuum) to 6.1 min (96 atoms, 25 k-points, cell with vacuum) on 16 vCPUs (AMD EPYC), summing to 20 min.", "r²SCAN+rVV10 single point with band energies, 3 runs (cell with vacuum): from 52 s (32 atoms, 25 k-points, bands at 28 k-points) to 3.0 min (64 atoms, 12 k-points, bands at 17 k-points) on 16 vCPUs (AMD EPYC), summing to 6.2 min.", "r²SCAN+rVV10 single point with band energies, 2 runs (8 atoms, bands at 1 k-point): 11 s (75 k-points) and 13 s (5×5×5 k-mesh) on 4 vCPUs (AMD EPYC).", "HSE06 single point with band energies (8 atoms, 75 k-points, bands at 1 k-point): 24 s on 16 vCPUs (AMD EPYC).", "HSE06 single point, 2 runs (cell with vacuum): 54 s (24 atoms, 9 k-points) and 1.9 min (32 atoms, 6 k-points) on 16 vCPUs (AMD EPYC).", "Together these used 12 vCPU-hours.", "These runs were for 5 cuts of its faces together."]}}